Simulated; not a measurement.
{"formula": "CuHPO4", "space_group": "R-3", "property": "effective masses", "method": {"name": "r²SCAN without spin–orbit coupling or phonons, as the bare bands' conductivity masses, averaged over each edge's carriers at 300 K", "program": "The DFT code and BoltzTraP2 26.3.1"}, "notes": ["A carrier's mass is the harmonic mean over directions.", "The distance to the next band is the least at one k-point, among the states within 0.1 eV of the edge.", "The moments are held in their order, which a real crystal may have lost at 300 K. Another order, even of nearly the same energy, can halve or double a heavy mass.", "Values are capped at 50 mₑ. A heavier mass is only rough, and the interpolation's noise can make it far too light.", "The remaining notes are on the crystal's structure and ground state.", "r²SCAN can choose the wrong magnetic order, or give one to a crystal that really has none."], "caution": "Some of these results are doubtful; see the notes after them.", "values": {"electron_mass_mₑ": 13, "electron_masses_by_direction_mₑ": {"in the ab plane": 36, "along c": 5.9}, "electron_density_of_states_mass_mₑ": 8.9, "effective_density_of_conduction_states_at_300_K_per_cm3": 6.6e+20, "distance_to_the_next_conduction_band_of_its_spin_eV": 0.0, "hole_mass_mₑ": 14, "hole_masses_by_direction_mₑ": {"in the ab plane": "over 50", "along c": 5.3}, "hole_density_of_states_mass_mₑ": 16, "effective_density_of_valence_states_at_300_K_per_cm3": 1.6e+21, "distance_to_the_next_valence_band_of_its_spin_eV": 0.0}, "structure": {"cell": {"a": 16.051, "c": 6.656}, "sites": [["Cu", "18f", 0.0111, 0.2625, 0.1769], ["H", "18f", 0.0239, 0.8574, 0.2943], ["P", "18f", 0.0655, 0.4997, 0.2494], ["O", "18f", 0.0091, 0.6057, 0.7205], ["O", "18f", 0.025, 0.5658, 0.3095], ["O", "18f", 0.0464, 0.1788, 0.7263], ["O", "18f", 0.085, 0.234, 0.3632]], "relaxed_in": "r²SCAN", "starting_structure": "a measured one from the Crystallography Open Database"}, "ground_state": {"method": "r²SCAN", "program": "dft", "energy_above_hull_meV_per_atom": 0, "magnetic_order": "antiferromagnetic"}, "notes_on_the_results": {"notes": ["Holes: 91 mₑ in the ab plane and 5.28 along c, with a harmonic mean of 14.2. Their density-of-states mass, with all bands and valleys, is 16.2 mₑ. At the edge's own wavevector, the next band of its spin lies 0.01 eV lower. Among the states within 0.1 eV of the edge, that vertical distance falls to zero.", "The gap of these bands, 1.64 eV, is well under HSE06's, 4.18, but HSE06 can overstate the gaps of such compounds, so either may be the nearer.", "The magnetic cell is twice as large as the crystal's primitive cell. That folds the bands, so the next band can be the same one, brought from another wavevector.", "The remaining notes are on the crystal's structure and ground state.", "Without a U, the gap in r²SCAN of a compound with moments on an open d shell can be several times too narrow."], "on_the_method": {"known_error": "We have no test on magnets or on bands as narrow as its electrons' and holes', whose masses depend strongly on the functional, and whose real carriers often hop as small polarons."}}, "run_times": {"this_property": ["r²SCAN single point with band energies, 10 runs (84 atoms, 54 k-points, spin-polarised): from 35 s (bands at 1 k-point) to 4.4 min (bands at 108 k-points) on 16 vCPUs (AMD EPYC), summing to 30 min.", "BoltzTraP2, band interpolation and Boltzmann transport (84 atoms, 40 bands, 113 irreducible k-points): 6 s on 4 vCPUs (AMD EPYC).", "Together these used 7.9 vCPU-hours."]}}